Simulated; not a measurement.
{"formula": "LaVO4", "space_group": "I4_1/amd", "property": "surface energy and band edges", "of": {"face": "(1 1 0)", "termination": "2 O, with LaV at 0.93 Å beneath it as cut"}, "method": {"name": "r²SCAN on a slab, with HSE06 for the band edges that are marked so", "program": "dft", "known_error": "In our tests on ten faces, ionisation energies were on average 0.4 eV off in HSE06 and 0.8 in r²SCAN, and up to 1.1 and 1.7 too low (MgO), and seven faces' affinities 0.3 and 0.4 eV off on average, and up to 0.9 and 1.2; the surface energy is untested."}, "notes": ["The band edges are the crystal's own, and leave out the face's states in the gap.", "The cut breaks 11.6 La–O (2.47 Å) bonds per nm², for the two new faces together.", "The slab is bare and stoichiometric. A learned potential (PET-OMat) chose its cut and starting positions, from which r²SCAN relaxed it, with its middle held. A reconstruction may have been missed.", "The remaining notes are on the crystal's structure and ground state.", "In our tests on thirteen oxides of pentavalent V, the gap in r²SCAN was from 13% narrower than the measured one to 30% wider, and more often wider."], "values": {"surface_energy_J_per_m2": 0.76, "ionisation_energy_eV": 7.68, "electron_affinity_eV": 4.22, "ionisation_energy_hse06_eV": 8.41, "electron_affinity_hse06_eV": 3.83, "gap_at_face_eV": 3.18, "filled_surface_states_above_valence_top_eV": 0.28, "tensile_surface_stress_averaged_over_directions_N_per_m": 1.4, "outer_atoms_move_out_from_slab_middle_A": {"O": -0.01}}, "structure": {"origin_choice": 2, "cell": {"a": 7.468, "c": 6.542}, "sites": [["La", "4a", 0, 0.75, 0.125], ["V", "4b", 0, 0.25, 0.375], ["O", "16h", 0, 0.0731, 0.2087]], "relaxed_in": "r²SCAN", "starting_structure": "a calculated one from the Materials Project", "slab": {"atoms": 36, "thickness_A": 15.8, "surface_cell": {"a": 6.21, "b": 6.21, "gamma": 116.5}}}, "ground_state": {"method": "r²SCAN", "program": "dft", "energy_above_hull_meV_per_atom": 0, "magnetic_order": "none"}, "run_times": {"this_property": ["The learned potential PET-OMat, screening and relaxations of candidate slabs, 3 runs (at most 128 atoms): from 48 s (1 face) to 7.3 min (13 faces) on 16 vCPUs, summing to 9.6 min.", "r²SCAN relaxation in a fixed cell, 6 runs (9 k-points, cell with vacuum): from 24 s (24 atoms, 5 steps) to 69 s (60 atoms, 5 steps) on 16 vCPUs (AMD EPYC), summing to 4.3 min.", "r²SCAN single point, 8 runs: from 5 s (12 atoms, 80 k-points) to 25 s (36 atoms, 12 k-points, cell with vacuum) on 4 vCPUs, summing to 1.8 min.", "r²SCAN single point, 4 runs (cell with vacuum): from 14 s to 34 s (both of those: 36 atoms, 16 k-points) on 16 vCPUs, summing to 98 s.", "r²SCAN single point with band energies, 3 runs (cell with vacuum): from 38 s (36 atoms, 16 k-points, bands at 20 k-points) to 2.0 min (60 atoms, 12 k-points, bands at 16 k-points) on 16 vCPUs, summing to 3.4 min.", "r²SCAN single point with band energies, 2 runs (12 atoms, bands at 1 k-point): 2 s (3×3×3 k-mesh) and 3 s (45 k-points) on 4 vCPUs (AMD EPYC).", "HSE06 single point with band energies (12 atoms, 3×3×3 k-mesh, bands at 1 k-point): 14 s on 16 vCPUs (AMD EPYC).", "HSE06 single point, 3 runs (4 k-points, cell with vacuum): from 1.9 min (24 atoms) to 5.3 min (36 atoms) on 16 vCPUs (AMD EPYC), summing to 12 min.", "Together these used 8.3 vCPU-hours.", "These runs were for 3 cuts of its faces together."]}}